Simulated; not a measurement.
{"formula": "Ca2GaMoO6", "space_group": "P2_1/c", "property": "effective masses", "method": {"name": "r²SCAN+U without spin–orbit coupling or phonons, as the bare bands' conductivity masses, averaged over each edge's carriers at 300 K", "program": "The DFT code and BoltzTraP2 26.3.1"}, "notes": ["A carrier's mass is the harmonic mean over directions.", "The distance to the next band is the least at one k-point, among the states within 0.1 eV of the edge.", "A density-of-states mass is that of one band with both spins which would hold as many carriers.", "The moments are held in their order, which a real crystal may have lost at 300 K. Another order, even of nearly the same energy, can halve or double a heavy mass.", "These masses can depend strongly on the U, and with the same U two codes differed by a quarter in one of our tests. Real carriers in such a crystal may hop as small polarons, which are left out.", "Coordinates of k are in the reciprocal axes of the conventional cell.", "The remaining notes are on the crystal's structure and ground state.", "The gap in r²SCAN+U may be too narrow, but a U on Mo or W can also open a gap in a crystal that is really a metal.", "r²SCAN+U can choose the wrong magnetic order, or give one to a crystal that really has none.", "A U can give moments to a compound with one d electron that really has none, as it does the metal SrVO₃, and VO₂, whose ions really pair."], "caution": "Some of these results are doubtful; see the notes after them.", "values": {"electron_mass_mₑ": 3.0, "electron_masses_by_direction_mₑ": {"along b": 1.3, "at 4° from the normal to the bc plane": 6.1, "at 4° from c": 12}, "electron_density_of_states_mass_mₑ": 2.3, "effective_density_of_conduction_states_at_300_K_per_cm3": 8.6e+19, "conduction_bottom_at": "Γ", "distance_to_the_next_conduction_band_of_its_spin_eV": 0.0, "distance_to_the_conduction_bottom_of_the_other_spin_eV": 0.56, "hole_mass_mₑ": 7.3, "hole_masses_by_direction_mₑ": {"at 23° from the normal to the ab plane": 4.8, "at 12° from [10−1]": 9.5, "along b": 9.9}, "hole_density_of_states_mass_mₑ": 8.1, "effective_density_of_valence_states_at_300_K_per_cm3": 5.7e+20, "valence_top_at": "near k = (0.43, 0.03, −0.64)", "distance_to_the_next_valence_band_of_its_spin_eV": 0.0, "distance_to_the_valence_top_of_the_other_spin_eV": 1.76}, "structure": {"cell": {"a": 5.38, "b": 5.474, "c": 9.424, "beta": 125.3}, "sites": [["Ca", "4e", 0.2562, 0.0472, 0.7467], ["Ga", "2a", 0, 0, 0], ["Mo", "2d", 0.5, 0, 0.5], ["O", "4e", 0.1617, 0.0236, 0.2466], ["O", "4e", 0.2493, 0.7101, 0.0469], ["O", "4e", 0.3453, 0.2156, 0.0412]], "relaxed_in": "r²SCAN+U (U = 2.7 eV on Mo)", "starting_structure": "a calculated one from the Alexandria database"}, "ground_state": {"method": "r²SCAN+U", "program": "dft", "energy_above_hull_meV_per_atom": 26, "magnetic_order": "ferromagnetic"}, "notes_on_the_results": {"on_the_method": {"known_error": "We have no test on magnets or on bands as narrow as its holes', whose masses depend strongly on the functional and the U, and whose real carriers often hop as small polarons."}}, "run_times": {"this_property": ["r²SCAN+U single point with band energies, 7 runs (20 atoms, 192 k-points, spin-polarised): from 28 s (bands at 45 k-points) to 1.9 min (bands at 295 k-points) on 16 vCPUs, summing to 6.5 min.", "BoltzTraP2, band interpolation and Boltzmann transport (20 atoms, 6 bands, 632 irreducible k-points): 27 s on 4 vCPUs (Intel Xeon).", "Together these used 1.8 vCPU-hours."]}}